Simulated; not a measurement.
{"formula": "Mg3(BO3)F3", "space_group": "P6_3/m", "property": "refractive index and optical absorption", "method": {"name": "r²SCAN by independent particles, moved to HSE06's gap, without excitons, local fields, phonons or spin–orbit coupling", "program": "dft", "known_error": "In our tests on 54 crystals with direct gaps over 1.2 eV, it missed the refractive index measured below the gap by 3% on average, while Abbe numbers were about a quarter too high, and absorption near the edge was often only half the measured."}, "notes": ["The onsets share the error of HSE06's gap. In our tests on 19 crystals other than halides to which it gave over 6 eV, HSE06 missed the measured gap, mostly an edge of absorption, by 0.65 eV on average, and was usually too narrow.", "The remaining notes are on the crystal's structure and ground state.", "The gap in r²SCAN is typically 20 to 30% too narrow, by our tests."], "structure": {"cell": {"a": 8.806, "c": 3.088}, "sites": [["Mg", "6h", 0.367, 0.0299, 0.25], ["B", "2c", "1/3", "2/3", 0.25], ["O", "6h", 0.1545, 0.6042, 0.25], ["F", "6h", 0.3, 0.2101, 0.25]], "relaxed_in": "r²SCAN", "starting_structure": "a calculated one from the Materials Project"}, "values": {"refractive_index_at_long_wavelengths": 1.49, "electronic_permittivity": 2.22, "refractive_index_at_589_nm": 1.5, "refractive_index_at_589_nm_by_polarisation": {"across c": 1.51, "along c": 1.48}, "birefringence_at_long_wavelengths": 0.023, "birefringence_at_589_nm": 0.024, "abbe_number": 93, "onset_of_direct_absorption_at_1_per_μm_eV": 8.36, "onset_above_band_gap_eV": 0.77, "onset_of_direct_absorption_at_10_per_μm_eV": 9.05, "direct_absorption_at_589_nm_per_μm": 0, "efficiency_of_an_ideal_solar_cell_0.5_μm_thick_by_direct_absorption_percent": 0.0}, "measured": ["Measured on Mg3BO3F3 (phase not stated): refractive index 1.4858 (at 589 nm, least principal value).", "Measured on Mg3BO3F3 (phase not stated): refractive index 1.5086 (at 589 nm, middle principal value)."], "ground_state": {"method": "r²SCAN", "program": "dft", "energy_above_hull_meV_per_atom": 0, "magnetic_order": "none"}, "notes_on_the_results": {"notes": ["Every transition is moved up by 1.17 eV, which makes the least direct gap 7.61 eV, as in HSE06. The band gap in HSE06 is 7.59 eV, and without phonons nothing is absorbed between the two.", "The transition across r²SCAN's least direct gap, at Γ, is forbidden or nearly so: its Kane energy 2|p|²/m is under 0.01 eV. The first transition at that point whose mean Kane energy is 1 eV or more lies 0.76 eV higher.", "Direct absorption that is under 1 per μm, but can still matter in a thick piece, begins at the least direct gap of 7.61 eV.", "Some polarisation reaches 1 per μm at 8.35 eV, and at 8.50 eV all of them do, a spread of 0.14 eV. By axis, it is first reached at 8.35 eV across c and 8.50 eV along c.", "Up to 15 eV, the mean ε₂, smoothed, has peaks of 2.1 at 10.2 eV, 1.6 at 11.8 eV and 2.0 at 13.9 eV."]}, "run_times": {"this_property": ["HSE06 single point with band energies (20 atoms, 54 k-points, bands at 3 k-points): 19 s on 16 vCPUs (AMD EPYC).", "r²SCAN single point with independent-particle optics, 2 runs (20 atoms, 144 k-points): 14 s (1 k-point for the optics, 37 empty bands) and 4.7 min (53 empty bands) on 4 vCPUs (AMD EPYC).", "Together these used 25 vCPU-minutes."]}}